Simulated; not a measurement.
{"fragment": "H", "formula": "H", "covered_by": "H*, 18 in the cell, or 11.0 a nm²", "face": "NiAl(110)", "about": "Part of a network of reactions for the thermal atomic layer deposition of NiAl on itself. The slab was cut from the crystal at rev-vdW-DF2's lattice (a = 2.881 Å), and is 6.2 Å thick, with its lowest 50% of atoms held and Al and Ni outermost. In rev-vdW-DF2 it had the lowest surface energy of 8 endings of 5 low-index faces that aren't polar, each in its smallest cell, at chemical potentials midway between those of the film's equilibria with its two neighbouring solids. In rev-vdW-DF2's tests of this slab with Cl, CO and an adatom, a finer k-mesh than the energies' moved an energy of adsorption by up to 0.02 eV (1.2%), a wider cell (where the site was the same) by 0.01 eV (1.1%), and more held layers by 0.04 eV (2.9%), where the percentages are of those energies' mean size.", "method": "Plane-wave PAW DFT in our DFT code. rev-vdW-DF2 made the structures and vibrations, from starts that learned potentials proposed, and r²SCAN+rVV10, optB88-vdW and RPBE are single points on those structures. optB88-vdW is close kin to rev-vdW-DF2, so their agreement shows little. RPBE has no dispersion, so it binds large fragments too weakly, to the slab and to each other. A star marks what is adsorbed. Energies are electronic, with no zero-point energy unless they say so. PET-MAD ran with D3 dispersion. The slab is Al56Ni56, with its lowest 56 atoms held, in a cell of 1.64 nm² by 20 Å, with a dipole correction. Its k-mesh is 2×2 shifted for structures and 3×3 for energies, which are extrapolated from a Gaussian smearing of 0.2 eV. Each energy had a search for lower electronic states. rev-vdW-DF2's also tested for a magnet, and the other methods have spin only where it found one. In a bond or a structure the slab's atoms are marked (s) and the layer's (l), and z is from the slab's highest atom under the layer alone. Atoms count as bonded within 1.22 times the sum of their covalent radii plus 0.1 Å, and hollows of different stacking aren't told apart. Wavenumbers are with the slab held still, so by the reduced mass the stretch of a bond to one of its atoms is too low, by up to about half where that atom is much the lighter. The layer is held still too, so the stretch of a heavy atom's bond to one of its light atoms can be several times too low. The layer's copies are spectators, and whatever the equation names is added to them. Every structure has that same count, which stay whole on the slab but are arranged anew, and its energy is taken against the layer alone, as its own search arranged it, which needn't be the lowest way. What is added can squeeze the spectators into the rest of a small cell, which can cost more than on a wide face at this coverage. Only a metal atom that is added, bare or in a complex, may bond to spectators, and not if one of its ligands is their like. Any other bond to one counts as another species, and so as another step. Whether such a layer would form, or last at a process's temperature, isn't tested here.", "the_layer_alone_in_rev-vdW-DF2": {"copies_by_their_bonds": {"H to 1 Al and 2 Ni": 13, "H to 1 Al and 1 Ni": 3, "H to 2 Al and 1 Ni": 2}}, "known_errors": ["Against 9 binding energies of H, O and small molecules on Ru, Rh and Ir, derived from measurements, the mean absolute error was 0.33 eV (29% of the mean size) in rev-vdW-DF2, 0.49 (43%) in r²SCAN+rVV10, 0.33 (29%) in optB88-vdW and 0.29 (25%) in RPBE. In rev-vdW-DF2, all of them were too strong. RPBE's error is mostly that of NH₃ and two alkanes, which it binds too weakly or not at all. In rev-vdW-DF2, 7 differences between them of over 0.2 eV (0.61 on average) were 25% off, and 100% had the right sign. So rev-vdW-DF2 missed our pass mark (0.2 eV and 25%, with differences under 50% off and 85% right in sign). Trends between faces are barely tested. No measured case had a halogen, a precursor or a large ligand, or was on Mo or a compound.", "That check is of clean faces. Among spectators only two values were checked, water's binding among O on Ru and CO's barrier to burning among O on Rh (with 0.44 of a layer, against the measured 0.5), and the mean absolute error was 0.18 eV (20% of the mean size) in rev-vdW-DF2, 0.33 (37%) in r²SCAN+rVV10, 0.18 (21%) in optB88-vdW and 0.27 (30%) in RPBE. These are too few for a pass.", "A lower arrangement may exist. A fragment that is no step's reactant has seldom had such a start.", "Of 161 random states and tops on covered faces, a search twice as long from another seed found one lower by over 0.1 eV for 29 (18%), by 1.12 eV at most, and only a higher one for 25. It found one for 1 of the 2 that had none.", "In 14 random cases with no spin in the narrower cells, VASP's r²SCAN+rVV10 gave the saddles' heights over their two ends within 0.008 eV of this program's on average (1.0% of their mean size), and 0.04 eV at worst."], "search": "The learned potential PET-MAD relaxed 70 starts, and then 32 changes to the lowest. Some were set aside, as a spectator rose out of contact with the slab (3 starts); it bonded to a spectator (2 starts). Another learned potential relaxed the lowest again. DFT relaxed 4 of the proposed structures.", "reaction": "0.5 H2(g) → H*", "its_energy_eV": {"covered": {"rev-vdW-DF2": -0.01, "r²SCAN+rVV10": -0.09, "optB88-vdW": 0.0, "RPBE": 0.1, "range": "0.19 eV, of values near zero (0.09 eV without RPBE)", "signs": "differ, but only by RPBE's"}, "clean": {"rev-vdW-DF2": -0.31, "r²SCAN+rVV10": -0.45, "optB88-vdW": -0.25, "RPBE": -0.18}}, "rise_from_the_clean_face_eV": {"rev-vdW-DF2": 0.3, "r²SCAN+rVV10": 0.36, "optB88-vdW": 0.25, "RPBE": 0.28, "range": "0.11 eV, 37% of their mean size (0.11 eV without RPBE)", "signs": "agree"}, "in_rev-vdW-DF2": {"bonded": "H to 1 Al and 2 Ni", "bonded_on_the_clean_face": "H to 1 Al and 2 Ni", "bonds_to_the_slab_Å": {"H1–Ni(s)": [1.75, 1.77], "H1–Al(s)": [1.84]}, "bader_charge_e": -0.49, "work_function_eV": {"the_layer_alone": 4.53, "with_it": 4.54}, "wavenumbers_cm-1": "723 816 1071", "to_the_nearest_spectators_Å": ["H1–H(l) 2.37", "H1–H(l) 2.93", "H1–H(l) 2.97"], "structure_Å": "H1 0.00 0.00 0.68; Al(s) 0.87 -1.26 -0.34; Ni(s) 0.89 1.31 -0.06; Ni(s) -1.42 -0.45 -0.28; H(l) 0.15 2.35 0.90; H(l) -2.72 -1.08 0.64; H(l) 2.46 1.66 0.65"}, "notes": ["Some of the clean face's values are from a cell of another width."], "run_times": ["a search for a fragment's layers with the learned potential PET-MAD (151 atoms): 2,914 s on 16 vCPUs (AMD EPYC).", "anneals by molecular dynamics, and relaxations with a learned potential, and not DFT (130 atoms): 34 s on one shared H100.", "relaxations with a learned potential, and not DFT, 2 runs (130 to 131 atoms): 1 to 2 s each on one shared H100.", "rev-vdW-DF2 relaxation of a slab in our DFT code, 9 runs (130 to 131 atoms): 65 to 413 s each on 16 vCPUs (AMD EPYC, Intel Xeon).", "rev-vdW-DF2 single point on a slab in our DFT code, with a search for lower electronic states, 5 runs (130 to 131 atoms): 30 to 1,575 s each on 16 vCPUs (AMD EPYC, Intel Xeon).", "a search for a fragment's poses with the learned potential PET-MAD (113 atoms): 78 s on 16 vCPUs (Intel Xeon).", "a search for a fragment's poses among spectators with the learned potential PET-MAD (131 atoms): 241 s on 16 vCPUs (AMD EPYC).", "r²SCAN+rVV10 single point on a slab in our DFT code, with a search for lower electronic states, 2 runs (130 to 131 atoms): 193 to 506 s each on 16 vCPUs (AMD EPYC, Intel Xeon).", "optB88-vdW single point on a slab in our DFT code, with a search for lower electronic states, 2 runs (130 to 131 atoms): 56 to 85 s each on 16 vCPUs (AMD EPYC, Intel Xeon).", "RPBE single point on a slab in our DFT code, with a search for lower electronic states, 2 runs (130 to 131 atoms): 46 s each on 16 vCPUs (AMD EPYC).", "rev-vdW-DF2 force constants of an adsorbate by finite differences in our DFT code (131 atoms): 117 s on 16 vCPUs (AMD EPYC)."]}